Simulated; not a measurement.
{"formula": "MoMnInC", "space_group": "P-3m1", "property": "magnetic ground state among collinear orders", "method": {"name": "r²SCAN", "program": "dft", "known_error": "On metals of V to Ni other than oxides and halides in our tests, it told rightly whether a magnet has a net moment or is an antiferromagnet in 82 of 96, made strong magnets' net moments 14% too large on average, and gave moments to 13 of 22 that have no magnetic order. Its competing phases and elements may have used any of our builds. Put on one zero, their energies agreed within 0.13 meV per atom in nine of ten, but about one magnetic run in fifty ended in another state."}, "notes": ["The moments are spins alone, and a site's is that within a sphere whose radius is about 0.4 of its atom's shortest bond.", "A label such as C2 counts that element's sites, in the structure's order.", "Moments that are too large can reverse the polarisation's sign, as they do in iron.", "In our tests r²SCAN made most magnetic metals' net moments too large, a few by over half. A weak moment can be several times too large, and even a large one may not be real."], "caution": "Some of these results are doubtful; see the notes after them.", "values": {"magnetic_order": "ferromagnetic", "kind_of_order_is_decided_in_this_method": false, "net_moment_μB_per_formula_unit": 2.4, "magnetisation_T": 0.51, "site_moments_μB": {"Mn": 2.43, "In": -0.05, "C2": -0.31}, "spin_polarisation_at_fermi_level_percent": -21, "list_of_orders": [{"order": "parallel spins", "energy_meV_per_magnetic_atom": 0}, {"order": "spins opposed in none of the Mn–Mn pairs at 2.62 Å and all at 11.69 Å", "energy_meV_per_magnetic_atom": 1.0}, {"order": "spins opposed in all of the Mn–Mn pairs at 2.62 Å and none at 11.69 Å", "energy_meV_per_magnetic_atom": 56}, {"order": "spins opposed in all of the Mn–Mn pairs at 2.62 Å and all at 11.69 Å", "energy_meV_per_magnetic_atom": 57}]}, "structure": {"cell": {"a": 3.066, "c": 13.487}, "sites": [["Mo", "2d", "1/3", "2/3", 0.0857], ["Mn", "2d", "1/3", "2/3", 0.4287], ["In", "2d", "1/3", "2/3", 0.7399], ["C", "1a", 0, 0, 0], ["C", "1b", 0, 0, 0.5]], "relaxed_in": "r²SCAN", "starting_structure": "a calculated one from the Open Quantum Materials Database"}, "ground_state": {"method": "r²SCAN", "program": "dft", "energy_above_hull_meV_per_atom": 75}, "notes_on_the_results": {"notes": ["By their coarse meshes of k-points, the list's energies can be several meV off.", "The polarisation is averaged over about 0.1 eV, and is negative since it favours the minority spin.", "The magnetic order is undecided, since the lowest states are too close to rank with confidence. The values are for one of them.", "This is the lowest state found from 17 collinear starts. The list's distances and energies, per Mn, are from rougher runs with fewer k-points, on the structure relaxed from parallel spins. The list leaves out further states, from +107 up."]}}